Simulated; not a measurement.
{"formula": "Sr5Ga6O14", "space_group": "P2_1/c", "property": "point defect", "of": {"defect": "interstitial Sr"}, "method": {"name": "HSE06 supercell at one k-point, with the atoms held where r²SCAN left them after a search in PBEsol, and corrected for its size", "program": "VASP 6.6.1, with our DFT code for the band gap and the permittivities, and pydefect 0.10.1 for the correction", "known_error": "This sort of defect wasn't checked systematically, but donors' levels deeper than 0.1 eV were 0.3 eV from measured ones on average, and anion vacancies' 0.5 eV."}, "notes": ["Charges from +2 to 0 were calculated, in a supercell of 100 atoms whose images lie 11.6 Å apart. There, at one mean-value k-point, away from Γ, VASP relaxed six defect structures with PBEsol, and then, with r²SCAN, the best at each charge that the defect held. A relaxation stops, often at its first step in the second functional, once it is predicted to gain under 4 meV more in the first or 8 meV in the second, and that gain is counted. One that runs out of steps may have up to 50 meV left. The size correction (after Kumagai and Oba) uses a static permittivity of 8.2 to 12.2 by axis.", "Only its likeliest places were calculated, so a lower one may have been missed. Only the nearest neighbours are listed, so longer bonds may be left out.", "The remaining notes are on the crystal's structure and ground state.", "The measured crystal that matches it was made under high pressure, and may be only metastable at normal pressure.", "The gap in r²SCAN is typically 20 to 30% too narrow, by our tests."], "caution": "Some of these results are doubtful; see the notes after them.", "values": {"host_band_gap_eV": 4.76, "stable_charges": null, "transition_levels": [{"charges": "+2/+1", "above_valence_band_eV": null, "below_conduction_band_eV": null}, {"charges": "+1/0", "above_valence_band_eV": null, "below_conduction_band_eV": null}]}, "structure": {"cell": {"a": 8.156, "b": 8.191, "c": 10.894, "beta": 92.33}, "sites": [["Sr", "2a", 0, 0, 0], ["Sr", "4e", 0.1593, 0.09, 0.469], ["Sr", "4e", 0.4083, 0.7477, 0.0026], ["Ga", "4e", 0.1043, 0.7287, 0.7394], ["Ga", "4e", 0.2688, 0.0862, 0.753], ["Ga", "4e", 0.3867, 0.0598, 0.2122], ["O", "4e", 0.1015, 0.1816, 0.8377], ["O", "4e", 0.1058, 0.7208, 0.9056], ["O", "4e", 0.1633, 0.5774, 0.1618], ["O", "4e", 0.228, 0.5819, 0.6515], ["O", "4e", 0.3369, 0.2381, 0.6387], ["O", "4e", 0.4133, 0.0586, 0.3771], ["O", "4e", 0.4243, 0.0104, 0.8654]], "relaxed_in": "r²SCAN", "starting_structure": "a measured one from the Crystallography Open Database"}, "ground_state": {"method": "r²SCAN", "program": "our DFT code", "energy_above_hull_meV_per_atom": 4, "magnetic_order": "none"}, "notes_on_the_results": {"notes": ["VASP then ran HSE06 on two of the defect's structures and on the perfect cell, with the atoms held. Those are the states that were stable in r²SCAN or might become so, and the hybrid hasn't tested any other charge. The valence-band top is the perfect cell's highest level, moved by r²SCAN's step from its k-point to the true top, and the gap of 4.8 eV is HSE06's by our DFT code.", "As the Fermi level rises through the gap, the defect's charge seems to go from +2 to +1, then 0. (+2/+1) isn't settled: at a charge of +1, the study in r²SCAN, with self-interaction taken out, traps its electron, and the hybrid binds it less than that study does, and by under 0.6 eV if at all, on a structure from that study. (+1/0) isn't settled: at a charge of +1, the study in r²SCAN, with self-interaction taken out, traps its electron, and the hybrid binds it less than that study does, and by under 0.6 eV if at all, on a structure from that study. It isn't known whether the defect can turn negative.", "Counting from the valence-band top, the study from r²SCAN's energies, in the same gap, has (+2/+1) at 4.27 eV; (+1/0) not settled. That study's energy at a charge of +1 isn't plain r²SCAN's, whose self-interaction tends to spread a carrier. The trapped electron's energy is taken from its orbital, as calculated in the same structure without that carrier. Not all of that study's levels are settled.", "At a charge of +2, it has 8 O at 2.44 to 2.72 Å and 3 Ga at 2.70 to 2.74 Å.", "With self-interaction taken out, the study in r²SCAN traps an electron 0.49 eV from the conduction-band bottom, at a charge of +1. Methods can differ by half an eV or more on such a carrier, even on one structure.", "These further numbers aren't settled. A state at a charge of +1 isn't counted, since a carrier is bound less than in r²SCAN with its self-interaction taken out. If it is counted, then by HSE06's own states, at +2 and +1, (+2/+1) lies 0.14 eV inside the conduction band.", "HSE06 often makes so wide a gap too narrow, by a few tenths of an eV or, in the widest, by over 2 eV, so levels may lie further from one edge or both than is given, and one just inside the true gap may be missed."]}, "run_times": {"this_property": ["Our DFT code, r²SCAN single point (50 atoms, 18 k-points): 12 s on 16 vCPUs (AMD EPYC).", "Our DFT code, HSE06 single point with band energies (50 atoms, 8 k-points, bands at 1 k-point): 2.8 min on 32 vCPUs (AMD EPYC).", "Our DFT code, r²SCAN single point with band energies (50 atoms, 36 k-points, bands at 4 k-points): 19 s on 16 vCPUs (AMD EPYC).", "Our DFT code, r²SCAN DFPT Γ-point phonons, permittivity and Born charges with their ground state (50 atoms, 18 k-points, further k-points of its own for the field's response): 5.1 min on 16 vCPUs (AMD EPYC).", "pydefect, finite-size charge corrections, 14 runs: 2 to 4 s each on 4 vCPUs, summing to 42 s.", "Its runs, timed or not, include those on the perfect crystal, and the semilocal search for the defect's structures."]}}